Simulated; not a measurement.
{"material": "amorphous SiO₂/largely crystalline HfO₂ with an oxide layer of 75% B and 25% Li", "family": "dipole layers between amorphous silica and largely crystalline hafnia", "design": {"dopant": "Li", "codopant": "B", "share": 75}, "added_cations_1e14_per_cm2": {"B": 5.44, "Li": 1.81}, "method": "Learned potentials made this structure. NEP89 quenched the two films, and PET-MAD relaxed them, and then, with every mass set to 25 u, melted the middle of the stack at 5000 K, held it at 3200 K for 4.5 ps, cooled it to 1400 K in 9 ps and then to 100 K, and relaxed it. r²SCAN at 500 eV (PAW, Γ point, dipole correction) then relaxed it for up to 12 steps, towards 0.12 eV/Å. Atoms tagged 0 stayed where the potentials put them, and those tagged 2 moved as one body. The undoped stacks' and crystalline oxides' values were calculated beforehand in the DFT code, with the same PAW files. A threshold shift is the vacuum step of a blank, which is the same stack with a layer of HfO₂, less this stack's.", "check_against_measurements": "This method missed its check: for six elements, differences between mean shifts were 0.32 V off, where 0.25 was allowed and predicting no change gives 0.44. That supports a large change's direction, and not its size. The other quantities are unchecked. No measured shift was compared for B. No measured shift was compared for Li.", "limits": "There is no silicon channel, gate metal or fixed charge, and the layer was put at the interface by hand. The potentials have no explicit long-range electrostatics. PET-MAD's energies favour large dipoles more than r²SCAN's do, so it probably exaggerates differences between layers. The slab's free faces can set its gap. The melt's height is fixed by an assumed volume for each oxide, which the added thickness mostly repeats.", "note": "This is one small glass. Its step scatters from glass to glass by 0.6 to 1.2 V, depending on the layer, so only the mean of many is a prediction. A state's shares are as the DFT code divides it among the atoms, and another division would give other shares.", "zero_of_the_shifts": "The blank only adds HfO₂ to HfO₂, which should shift nothing, yet its vacuum step lies 0.26 ± 0.05 V from that of the stack with no layer, for an unknown cause. So the zero of these shifts is unsure by about that much, and those from the blank were mostly more negative than the measured ones.", "threshold_shift_of_all_cells_V": {"mean": -0.619, "standard_error": 0.096, "cells": 128, "mean_from_the_stack_with_no_layer": -0.355}, "r2SCAN": {"vacuum_step_hafnia_less_silica_eV": -0.517, "slab_gap_eV": 4.383, "highest_filled_state_shares": {"O": 0.96, "Si": 0.0, "Hf": 0.04, "B": 0.0, "Li": 0.0}, "lowest_empty_state_shares": {"O": 0.44, "Si": 0.0, "Hf": 0.55, "B": 0.01, "Li": 0.0}, "threshold_shift_V": -1.033, "largest_force_left_eV_per_angstrom": 0.352, "dopants": {"B": {"effective_coordination_number": 2.97, "oxygen_bond_angstrom": 1.372, "share_of_its_oxygens_on_Si": 0.53, "share_of_its_oxygens_on_Hf": 0.41}, "Li": {"effective_coordination_number": 3.43, "oxygen_bond_angstrom": 1.969, "share_of_its_oxygens_on_Si": 0.25, "share_of_its_oxygens_on_Hf": 0.88}}, "Si_O_Si_bridges": 41, "oxygens_on_one_Si": 14, "O_O_bonds": 0}, "structure_from_the_learned_potentials": {"cell_angstrom": [10.5, 10.5, 29.0], "elements": "O O Si O O O O O O O Si O O O Si Si O O Si Si O O Si Si O O Si O Si Si O Si Si Si Si Si O Si Si O Si O Si O O O O O Si O O O O O O Si O O O O O O O Si O O Si O O O O O Hf O O Hf O O O O O Hf Hf Hf O Hf O O O O Hf O O O Hf O O Hf Hf O O O O O O O Hf O O O Hf Hf Hf O O O O O O O O Hf O O O Hf Hf Hf O Hf O Hf O O Hf O O O O Hf Hf Hf O O O O B O O B O O B O B Li O O B Li B O", "tags": "010111010010110100001001011111000111000000000101000011110111110111111000211212212211112222212211112211211212211121122121221121121222211211221221111111111111111111", "positions_angstrom": [[8.918, 8.432, 8.677], [3.472, 9.469, 12.583], [9.775, 1.052, 7.444], [7.549, 10.066, 10.358], [1.894, 6.684, 14.168], [5.414, 0.68, 11.402], [4.837, 8.443, 8.275], [10.124, 7.72, 15.172], [6.283, 1.078, 8.891], [0.777, 1.049, 6.856], [6.969, 7.901, 12.132], [5.702, 6.305, 5.847], [10.002, 9.71, 10.767], [4.94, 6.379, 10.275], [7.134, 6.383, 6.719], [1.869, 9.755, 12.832], [3.78, 4.45, 5.592], [2.109, 9.531, 5.731], [1.842, 8.138, 6.573], [5.511, 2.351, 8.246], [5.662, 8.633, 11.538], [2.535, 3.349, 7.546], [4.111, 5.93, 6.243], [8.043, 3.73, 10.721], [6.579, 3.515, 8.023], [0.789, 8.536, 12.814], [0.226, 0.662, 10.543], [6.622, 4.483, 10.853], [0.459, 7.297, 13.798], [8.701, 8.973, 10.166], [4.159, 5.885, 7.867], [8.142, 3.76, 7.745], [2.794, 3.078, 9.115], [0.145, 1.434, 16.337], [5.565, 5.479, 11.513], [1.808, 3.514, 14.676], [8.94, 2.442, 7.144], [2.239, 0.499, 6.43], [9.228, 8.556, 7.087], [8.087, 7.658, 6.317], [5.133, 6.892, 8.71], [8.111, 5.044, 6.72], [3.501, 2.99, 6.281], [4.367, 2.756, 9.314], [4.866, 2.257, 6.771], [1.408, 0.304, 11.697], [2.849, 6.98, 5.924], [9.053, 4.21, 11.858], [3.508, 9.333, 8.605], [3.264, 0.193, 7.711], [6.653, 6.576, 8.261], [2.259, 8.384, 8.142], [8.142, 7.714, 11.032], [4.16, 0.402, 15.246], [1.255, 2.152, 15.378], [4.555, 9.785, 11.446], [0.204, 7.961, 6.629], [1.878, 3.95, 10.203], [7.644, 2.151, 10.911], [8.748, 4.142, 14.434], [0.11, 2.281, 11.074], [3.302, 3.339, 14.02], [8.663, 4.085, 9.256], [6.725, 0.915, 10.445], [3.62, 9.74, 10.124], [9.976, 6.204, 13.136], [9.762, 4.595, 13.25], [1.863, 1.784, 9.647], [6.976, 5.045, 16.478], [9.102, 10.183, 6.834], [2.8, 1.732, 5.499], [9.939, 0.973, 9.064], [10.343, 8.152, 23.075], [3.717, 8.546, 18.318], [5.948, 10.111, 17.371], [6.842, 2.904, 23.077], [4.297, 3.288, 17.981], [1.596, 4.197, 23.449], [3.343, 1.428, 21.687], [3.102, 5.862, 17.936], [10.341, 9.403, 21.491], [3.343, 2.902, 23.075], [5.142, 1.229, 16.784], [10.48, 6.903, 19.332], [9.352, 7.472, 17.46], [7.933, 6.03, 18.079], [8.593, 1.758, 23.501], [3.343, 6.679, 21.689], [6.844, 6.678, 21.689], [8.591, 9.447, 23.449], [8.593, 5.566, 21.976], [8.603, 6.586, 19.924], [10.344, 6.681, 21.685], [1.592, 1.756, 23.499], [2.018, 9.823, 18.23], [6.827, 4.573, 18.951], [6.78, 2.417, 17.415], [10.292, 3.27, 19.302], [3.343, 8.153, 23.076], [5.092, 1.756, 23.501], [1.382, 8.35, 19.482], [6.561, 8.03, 15.289], [10.342, 1.43, 21.688], [7.642, 8.745, 13.327], [4.649, 6.299, 16.061], [5.093, 7.006, 23.501], [2.663, 6.55, 15.956], [6.842, 9.402, 21.492], [10.342, 4.154, 21.495], [0.672, 0.01, 16.919], [5.07, 5.166, 17.879], [5.269, 8.365, 16.84], [6.844, 8.151, 23.076], [3.412, 8.702, 15.719], [1.755, 3.237, 19.294], [5.088, 4.197, 23.45], [8.589, 4.198, 23.451], [6.381, 6.443, 12.589], [6.843, 1.429, 21.689], [8.165, 9.791, 15.346], [8.595, 7.006, 23.501], [5.093, 0.316, 21.976], [6.248, 7.097, 18.032], [1.834, 0.528, 19.807], [3.342, 4.153, 21.491], [3.28, 2.014, 19.474], [6.807, 2.664, 19.49], [1.591, 0.317, 21.974], [4.76, 5.83, 19.832], [5.092, 5.567, 21.977], [5.092, 9.447, 23.449], [8.591, 0.318, 21.976], [6.842, 4.152, 21.493], [0.725, 3.935, 13.534], [3.169, 7.052, 19.561], [1.591, 9.447, 23.447], [8.645, 2.187, 19.837], [9.863, 5.013, 18.442], [3.343, 9.401, 21.492], [10.343, 2.902, 23.077], [7.299, 3.338, 15.474], [1.592, 5.567, 21.977], [1.591, 7.006, 23.501], [5.638, 3.767, 14.396], [4.51, 4.659, 12.449], [1.539, 5.832, 19.943], [10.348, 7.581, 16.499], [3.389, 0.825, 17.825], [2.002, 4.608, 15.869], [1.188, 2.76, 10.438], [1.108, 7.435, 17.039], [5.209, 1.465, 19.871], [4.493, 3.908, 13.625], [2.03, 10.171, 14.398], [8.048, 0.631, 15.341], [6.158, 6.15, 14.85], [9.168, 1.422, 15.546], [10.308, 2.401, 17.566], [7.437, 8.847, 14.672], [2.291, 4.125, 17.698], [3.212, 9.944, 15.085], [6.861, 1.302, 15.139]]}, "structure_after_r2SCAN": {"cell_angstrom": [10.5, 10.5, 29.0], "elements": "O O Si O O O O O O O Si O O O Si Si O O Si Si O O Si Si O O Si O Si Si O Si Si Si Si Si O Si Si O Si O Si O O O O O Si O O O O O O Si O O O O O O O Si O O Si O O O O O Hf O O Hf O O O O O Hf Hf Hf O Hf O O O O Hf O O O Hf O O Hf Hf O O O O O O O Hf O O O Hf Hf Hf O O O O O O O O Hf O O O Hf Hf Hf O Hf O Hf O O Hf O O O O Hf Hf Hf O O O O B O O B O O B O B Li O O B Li B O", "tags": "010111010010110100001001011111000111000000000101000011110111110111111000211212212211112222212211112211211212211121122121221121121222211211221221111111111111111111", "positions_angstrom": [[8.918, 8.432, 8.677], [3.431, 9.619, 12.607], [9.775, 1.052, 7.444], [7.613, 10.154, 10.388], [1.652, 7.004, 14.17], [5.412, 0.737, 11.395], [4.837, 8.443, 8.275], [9.868, 8.098, 15.142], [6.283, 1.078, 8.891], [0.777, 1.049, 6.856], [6.981, 8.017, 12.128], [5.702, 6.305, 5.847], [10.075, 9.738, 10.731], [4.942, 6.454, 10.282], [7.134, 6.383, 6.719], [1.861, 10.05, 12.862], [3.78, 4.45, 5.592], [2.109, 9.531, 5.731], [1.842, 8.138, 6.573], [5.511, 2.351, 8.246], [5.634, 8.711, 11.578], [2.535, 3.349, 7.546], [4.111, 5.93, 6.243], [8.031, 3.821, 10.735], [6.579, 3.515, 8.023], [0.673, 8.965, 12.97], [0.241, 0.732, 10.512], [6.601, 4.564, 10.877], [0.243, 7.659, 13.807], [8.739, 9.031, 10.16], [4.159, 5.885, 7.867], [8.142, 3.76, 7.745], [2.794, 3.078, 9.115], [-0.112, 2.086, 16.414], [5.574, 5.595, 11.543], [1.663, 4.006, 14.744], [8.94, 2.442, 7.144], [2.239, 0.499, 6.43], [9.228, 8.556, 7.087], [8.087, 7.658, 6.317], [5.133, 6.892, 8.71], [8.111, 5.044, 6.72], [3.501, 2.99, 6.281], [4.367, 2.756, 9.314], [4.866, 2.257, 6.771], [1.444, 0.485, 11.638], [2.849, 6.98, 5.924], [9.042, 4.396, 11.831], [3.508, 9.333, 8.605], [3.264, 0.193, 7.711], [6.653, 6.576, 8.261], [2.259, 8.384, 8.142], [8.122, 7.79, 11.008], [4.134, 0.61, 15.536], [0.999, 2.671, 15.391], [4.527, 9.856, 11.456], [0.204, 7.961, 6.629], [1.901, 3.989, 10.182], [7.618, 2.241, 10.924], [8.619, 4.544, 14.385], [0.06, 2.373, 11.014], [3.161, 3.754, 14.125], [8.663, 4.085, 9.256], [6.735, 0.973, 10.455], [3.614, 9.751, 10.123], [9.788, 6.588, 13.053], [9.651, 4.966, 13.214], [1.814, 1.824, 9.603], [7.016, 5.702, 16.412], [9.102, 10.183, 6.834], [2.8, 1.732, 5.499], [9.939, 0.973, 9.064], [10.133, 9.076, 23.065], [3.488, 9.371, 18.231], [5.883, 10.707, 17.556], [6.632, 3.828, 23.068], [4.09, 4.134, 18.188], [1.385, 5.121, 23.439], [3.132, 2.353, 21.678], [2.923, 6.651, 17.951], [10.131, 10.327, 21.482], [3.132, 3.827, 23.066], [5.081, 1.792, 16.933], [10.276, 7.697, 19.296], [9.156, 8.231, 17.44], [7.756, 6.773, 18.037], [8.383, 2.682, 23.492], [3.132, 7.604, 21.68], [6.634, 7.603, 21.679], [8.381, 10.371, 23.44], [8.383, 6.49, 21.967], [8.403, 7.346, 19.894], [10.133, 7.605, 21.676], [1.381, 2.68, 23.49], [1.821, 10.672, 18.274], [6.632, 5.351, 18.925], [6.564, 3.118, 17.51], [10.082, 4.055, 19.34], [3.133, 9.077, 23.067], [4.882, 2.681, 23.491], [1.154, 9.173, 19.419], [6.297, 8.784, 15.176], [10.132, 2.354, 21.679], [7.676, 8.894, 13.283], [4.487, 6.811, 16.031], [4.883, 7.931, 23.492], [2.49, 7.06, 15.936], [6.632, 10.326, 21.483], [10.132, 5.078, 21.485], [0.41, 0.652, 16.963], [4.875, 5.95, 17.925], [5.03, 9.122, 16.742], [6.634, 9.076, 23.066], [3.17, 9.048, 15.58], [1.528, 4.052, 19.385], [4.878, 5.121, 23.44], [8.379, 5.123, 23.442], [6.407, 6.56, 12.602], [6.633, 2.354, 21.68], [8.045, 10.429, 14.992], [8.385, 7.93, 23.492], [4.882, 1.24, 21.967], [6.065, 7.819, 17.875], [1.608, 1.388, 19.81], [3.132, 5.077, 21.482], [3.089, 2.85, 19.493], [6.576, 3.486, 19.593], [1.381, 1.241, 21.964], [4.597, 6.766, 19.829], [4.882, 6.491, 21.967], [4.882, 10.371, 23.44], [8.381, 1.242, 21.967], [6.632, 5.076, 21.484], [0.641, 4.411, 13.542], [2.967, 7.896, 19.528], [1.38, 10.371, 23.438], [8.412, 2.99, 19.857], [9.693, 5.773, 18.441], [3.132, 10.325, 21.482], [10.132, 3.827, 23.068], [7.191, 3.908, 15.569], [1.382, 6.491, 21.967], [1.381, 7.93, 23.492], [5.47, 4.23, 14.572], [4.469, 4.838, 12.462], [1.355, 6.685, 19.932], [10.143, 8.123, 16.471], [3.209, 1.66, 17.824], [1.875, 5.077, 15.951], [1.155, 2.834, 10.4], [0.887, 7.925, 16.999], [5.009, 2.204, 19.863], [4.376, 4.27, 13.734], [2.084, 10.768, 14.303], [7.81, 1.203, 15.344], [6.039, 6.734, 14.94], [8.87, 2.035, 15.702], [10.132, 3.113, 17.614], [7.308, 9.377, 14.512], [2.083, 4.922, 17.824], [3.109, 10.346, 15.1], [6.596, 1.839, 15.281]]}, "run_times": ["melt and quench of 2 cells with the learned potential PET-MAD, 64 runs (162 atoms): 2,270 to 5,914 s each on 4 vCPUs (AMD EPYC, Intel Xeon).", "r²SCAN relaxation, 128 runs (162 atoms): 100 to 643 s each on 16 vCPUs (AMD EPYC, Intel Xeon).", "HSE06 single point, 4 runs (162 atoms): 391 to 588 s each on 16 vCPUs (AMD EPYC)."]}